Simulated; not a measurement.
{"formula": "Ga4SnO7", "space_group": "Pmn2_1", "property": "Pockels effect", "method": {"name": "r²SCAN perturbation theory for χ⁽²⁾, the Raman tensors, the Born charges and the vibrations at Γ, in a clamped cell at 0 K and at low optical frequency", "program": "The DFT code, with our own scripts for combining those by Veithen, Gonze and Ghosez's formula", "known_error": "In our tests on ten bulk crystals with gaps over 1.5 eV in r²SCAN, a main entry was typically 16% from the measured one and 0.6 to 1.3 times it, but three or four times off against films of AlN and GaN, and other entries were rougher."}, "notes": ["r is in Voigt's notation, with x, y and z along a, b and c. Symmetry gives the entries that aren't listed, and all change sign in the inverted crystal.", "Each largest value is over all polarisations of the light and directions of the field. The field's sense, which isn't given, is the one that makes r positive, and its parts' signs follow that.", "A field E changes the refractive index n by −n³rE/2.", "A direction in square brackets is a lattice vector's.", "Where a cation has a lone pair, as Pb, Bi and Sn can, r²SCAN can greatly overstate the polar distortion, as it did in PbTiO₃ and Sn₂P₂S₆.", "The values leave out spin–orbit coupling.", "The remaining notes are on the crystal's structure and ground state.", "The gap in r²SCAN is typically 20 to 30% too narrow, by our tests."], "values": {"largest_r_pm_per_V": 2.59, "largest_n3r_pm_per_V": 17.0, "largest_n3r_over_the_permittivity_along_the_field_pm_per_V": 1.97, "of_the_largest_r": {"light_polarised": "along [011]", "field": "at θ = 64° from z and φ = 90° from x", "electrons_part_pm_per_V": 0.28, "ions_part_pm_per_V": 2.32, "clamped_permittivity_along_the_field": 9.61, "vibrations_that_give_most": [{"frequency_cm-1": 110, "part_pm_per_V": 1.15, "kinetic_energy": "43% on Ga, 37% on Sn and 20% on O"}, {"frequency_cm-1": 141, "part_pm_per_V": 0.4, "kinetic_energy": "84% on O and 10% on Ga"}]}, "of_the_largest_n3r_over_the_permittivity": {"light_polarised": "at θ = 51° from z and φ = 0° from x", "field": "at θ = 45° from z and φ = 0° from x", "refractive_index": 1.882, "r_pm_per_V": 2.24, "electrons_part_pm_per_V": 0.33, "ions_part_pm_per_V": 1.92, "clamped_permittivity_along_the_field": 7.6, "vibrations_that_give_most": [{"frequency_cm-1": 105, "part_pm_per_V": 0.76, "kinetic_energy": "45% on Sn, 37% on Ga and 18% on O"}, {"frequency_cm-1": 585, "part_pm_per_V": -0.35, "kinetic_energy": "90% on O"}]}, "r_pm_per_V": {"r42": -2.34, "r51": -1.98, "r13": -1.46, "r23": -1.31, "r33": -0.9}, "electrons_parts_pm_per_V": {"r42": -0.36, "r51": -0.47, "r13": -0.44, "r23": -0.35, "r33": 0.65}, "ions_parts_pm_per_V": {"r42": -1.98, "r51": -1.52, "r13": -1.02, "r23": -0.96, "r33": -1.54}, "refractive_indices_for_light_polarised": {"along a": 1.903, "along b": 1.89, "along c": 1.852}}, "structure": {"cell": {"a": 12.953, "b": 5.329, "c": 5.065}, "sites": [["Ga", "4b", 0.1195, 0.1704, 0], ["Ga", "4b", 0.2441, 0.681, 0.0185], ["Sn", "2a", 0, 0.6689, 0.3467], ["O", "2a", 0, 0.329, 0.1061], ["O", "4b", 0.1188, 0.8344, 0.0965], ["O", "4b", 0.1425, 0.1784, 0.651], ["O", "4b", 0.2253, 0.3591, 0.1608]], "relaxed_in": "r²SCAN", "starting_structure": "a calculated one from the Alexandria database"}, "ground_state": {"method": "r²SCAN", "program": "dft", "energy_above_hull_meV_per_atom": 95, "magnetic_order": "none"}, "notes_on_the_results": {"notes": ["The electrons' response keeps r²SCAN's own gap, which is about 3.2 eV on its k-mesh, though a mesh can miss the band edges. The cell is clamped, as above its acoustic resonances, so the part that a piezoelectric strain adds is left out.", "The product n³r is largest for about the same light and field as r."]}, "run_times": {"this_property": ["r²SCAN DFPT Raman tensors and χ⁽²⁾ with their ground state (24 atoms, 18 k-points, 50-point k-mesh for the density and further k-points of its own for the field's response): 1.8 min on 16 vCPUs (AMD EPYC).", "r²SCAN DFPT Γ-point phonons, permittivity and Born charges with their ground state (24 atoms, 36 k-points, further k-points of its own for the field's response): 2.2 min on 16 vCPUs (AMD EPYC).", "Together these used 63 vCPU-minutes."]}}